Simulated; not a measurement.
{"formula": "ZrCoH3", "space_group": "Cmcm", "property": "magnetocrystalline anisotropy and orbital moments", "method": {"name": "r²SCAN with spin–orbit coupling, in the projected form, by second variation, summed by tetrahedra", "program": "dft", "known_error": "On 20 ferromagnetic metals in our tests, given their measured structures and orders, it had the measured easy direction for 16 and the anisotropy constant within a factor of two for 10, but another order can reverse its sign. r²SCAN has no unique form for spins that can tilt. On 60 random magnets with small cells, in the DFT code but with smearing, older PAW data and coarser k-meshes, the spin–orbit part in its multicollinear form, which we trust less, differed from the projected form's by a median of 21%, and had the other sign for 6. In the projected form, second variation came within 10% of self-consistent runs for 56 of the 58 of those that had both."}, "notes": ["In the calculated order, spins are opposed in half of the Co–Co pairs at 2.68 Å and in all at 3.50 Å. The real crystal's pattern can be another.", "The anisotropy is for 0 K, and includes the dipolar energy. We haven't tested the orbital moments against measurements.", "The remaining notes are on the crystal's structure and ground state.", "r²SCAN can give a metal moments that are too large, or that the real one lacks, and can choose the wrong order."], "caution": "The crystal's structure or ground state is in some doubt; see the notes after the results.", "values": {"anisotropy_constant_MJ_per_m3": 0.042, "anisotropy_energy_meV_per_magnetic_atom": 0.011, "easy_axis": "[0.46 0.49 1]", "hard_axis": "[1 0 −0.29]", "direction_is_clear_of_the_k_point_error": true, "orbital_moments_μB": {"spins along [0.46 0.49 1]": {"Zr": 0.0, "Co": 0.057}, "spins along [0.44 −0.39 1]": {"Zr": 0.002, "Co": 0.051}}}, "structure": {"cell": {"a": 3.496, "b": 10.507, "c": 4.348}, "sites": [["Zr", "4c", 0, 0.1319, 0.25], ["Co", "4c", 0, 0.4252, 0.25], ["H", "4c", 0, 0.9249, 0.25], ["H", "8f", 0, 0.3113, 0.5019]], "relaxed_in": "r²SCAN", "starting_structure": "a calculated one from the Materials Project"}, "ground_state": {"method": "r²SCAN", "program": "dft", "energy_above_hull_meV_per_atom": 0, "magnetic_order": "antiferromagnetic"}, "notes_on_the_results": {"notes": ["Spin–orbit coupling is added to the collinear state by second variation. In r²SCAN the spin moments within atomic spheres are Co ±1.18 μB.", "The easiest direction is [0.46 0.49 1]. Spins along [0.44 −0.39 1] cost 0.0105 meV per magnetic atom more, and along [1 0 −0.29], the hardest, 0.0672. The barrier between the first two is K = 0.042 MJ/m³, to within about 0.002 from the k-points and how they are summed. The order has less symmetry than the crystal, and this is for the domain whose spins are reversed by the shortest step along [1 −1 0] and kept by that along [110].", "In meV per magnetic atom, the energy along [0.44 −0.39 1] less that along [0.46 0.49 1] is made of −0.0009 from spin–orbit coupling in second variation with smearing, +0.0009 from removing the smearing and +0.0106 from the dipolar fields between the atoms (without a sample's shape). Half the change in each element's spin–orbit energy is Zr −0.0006, Co −0.0005, H +0.0000. That splits what two elements cause together equally between them, and would add up to the first part if second order were exact. The shares leave out what removing the smearing adds, so they are at best a rough guide to which element causes the anisotropy.", "Orbital moments are means over a site's atoms, projected on orthogonalised (Löwdin) atomic orbitals, in second variation, and positive where parallel to the atom's spin.", "The dipolar part is summed over the spin density of the run without spin–orbit coupling. It leaves out each atom's field on itself, taking an atom to be all the points that lie nearest to it. With touching spheres as the atoms, it would be +0.0090 meV per magnetic atom, in place of +0.0106.", "In its projected form, r²SCAN sees the spin density only along the direction that is being tested, so a tilt of the spins away from that direction has no exchange field.", "The finest k-mesh has 2,240 points. The directions' energies are summed on it by tetrahedra, which have no smearing but converge more slowly with the k-mesh. The density, the spin and orbital moments and the elements' shares have a Gaussian smearing of 0.1 eV. The PAW data and the cutoff, of 561 eV, are the defaults of the DFT code.", "The remaining notes are on the crystal's structure and ground state.", "In its magnetic order, a distortion strains the crystal by up to 0.4% and shifts atoms by up to 0.01 Å, which is averaged out in the structure that is given."]}, "run_times": {"this_property": ["r²SCAN single point (20 atoms, 280 k-points, spin-polarised): 38 s on 8 vCPUs (Intel Xeon).", "NumPy and SciPy, dipolar sum over the spin density: 9 s on 8 vCPUs (Intel Xeon).", "r²SCAN single point with force-theorem magnetic anisotropy, continued from the converged state (20 atoms, 280 k-points, 2,240-point k-mesh for the non-self-consistent bands, spin-polarised): 14 min on 8 vCPUs (Intel Xeon).", "Together these used 2.0 vCPU-hours."]}}